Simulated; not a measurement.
{"formula": "AgCl", "space_group": "Fm-3m", "property": "the electronic and static permittivities, Born charges and optical vibrations at Γ", "method": {"name": "the dielectric response, starting from the crystal as relaxed in r²SCAN+D3", "program": "our DFT code", "run_in": "r²SCAN+D3", "as_run": ["Our DFT code calculated the response to a field and the vibrations at Γ by perturbation theory in r²SCAN+D3, for the relaxed crystal."], "by_quantity": ["birefringence: r²SCAN+D3, of the electrons alone, at long wavelengths; in size", "refractive index: r²SCAN+D3, of the electrons alone, at long wavelengths"], "in_general": "Perturbation theory gives the electronic permittivity and, except in most magnets, the Born charges. Where it can't take the ground state's functional, another stands in. Harmonic vibrations give the ions' part. Against measurements, r²SCAN's electronic permittivity was typically 5% off (HSE06's 2%), at worst 31% high or 66% low, and the top frequency 3%. Across 120 crystals, r²SCAN's static permittivity was typically 4% off below 20, and 21% above. Our DFT code gives the electrons' response and force constants. A repeat uses VASP. Our own scripts take slopes where runs give only forces or Berry phases, impose symmetry and sum rules, find the modes, and apply Gonze and Lee's formulas."}, "notes": ["Our DFT code calculated the response to a field and the vibrations at Γ by perturbation theory in r²SCAN+D3, for the relaxed crystal."], "structure": {"cell": {"a": 5.503}, "sites": [["Ag", "4a", 0, 0, 0], ["Cl", "4b", 0.5, 0.5, 0.5]], "relaxed_in": "r²SCAN+D3", "starting_structure": "a measured one from the Crystallography Open Database"}, "values": {"electronic_permittivity": 4.59, "static_permittivity": 10.1, "refractive_index": 2.143, "birefringence": 0, "lowest_optical_vibration_at_Γ_in_cm⁻¹": 125, "highest_vibration_at_Γ_without_the_longitudinal_shift_in_cm⁻¹": 125, "highest_vibration_at_Γ_with_the_longitudinal_shift_in_cm⁻¹": 185}, "notes_on_the_results": {"notes": ["Electronic permittivity ε∞, with the ions held: 4.59. Well below the gap and above the vibrations, the mean gives a refractive index of 2.143.", "Born charges in e, as means over directions: Ag +1.40, Cl −1.40.", "Static permittivity, with the ions free and the cell held: 10.1. The ions' part comes from the vibration at 125 cm⁻¹, whose kinetic energy is 75% Cl and 25% Ag.", "Optical vibrations at Γ, without the longitudinal shift, in cm⁻¹: 125* (×3). Those marked * are infrared-active. With the field that a long polar wave brings, the highest frequency in any direction is 185 cm⁻¹."]}, "run_times": {"this_calculation": ["Our DFT code, r²SCAN+D3 DFPT Γ-point phonons, permittivity and Born charges with their ground state (2 atoms, 6×6×6 k-mesh, 6×6×6 k-mesh for the field's response in a reduced basis): 48 s on 4 vCPUs (Intel Xeon)."]}}